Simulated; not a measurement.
{"formula": "DyNi4Cd", "space_group": "F-43m", "property": "electric field gradients and quadrupole couplings", "method": {"name": "r²SCAN", "program": "our DFT code", "known_error": "In our tests on 74 crystals, none a known magnet or with a U, 83 quadrupole couplings lay typically 10% from the measured ones, but small ones can be far off, and in four salts with nearly degenerate d orbitals Fe's Mössbauer splittings were mostly 1.6 to 3 times too large."}, "notes": ["The gradients are for atoms at rest. Vzz is the tensor's principal value of largest size. A coupling is the size of eQVzz/h, for the isotope's tabulated quadrupole moment Q (Stone, IAEA, INDC(NDS)-0833, 2021).", "The gradient at Ni is less sure than the known error says. In our repeats of gradients over 0.3 × 10²¹ V/m² that passed our other checks, our DFT code's and VASP's sizes differed by over a quarter at 17 of 48 sites of Ni and 12 of 44 of Ir, against 4% of all others.", "The gradients are those of the magnetic state, whose order, uneven filling of the orbitals or slight distortion can give a site a gradient or an asymmetry that the structure's symmetry forbids. Where it makes a site's atoms differ, the largest is given. An NQR line leaves out the hyperfine field of that order, which would split it.", "In our tests on five metals of lanthanides with 4f in the core, each relaxed in both codes, our DFT code's and VASP's gradients at atoms other than the lanthanide and Pt differed by up to a quarter, and small ones and their asymmetries by more.", "Any hyperfine field from the 4f moments of Dy is left out.", "The remaining notes are on the crystal's structure and ground state.", "Dy is calculated as trivalent, with its 4f electrons held in the core, so their moment and levels are left out. Its PAW file is pslibrary's, regenerated with an added f projector that was set by agreement with VASP."], "caution": "The crystal's structure or ground state is in some doubt; see the notes after the results.", "values": {"sites": {"Dy": {"Vzz_1e21_V_per_m2": 0.0}, "Ni": {"Vzz_1e21_V_per_m2": -1.69, "asymmetry": 0.0, "Vzz_axis": "along ⟨111⟩", "isotope": "61Ni", "quadrupole_coupling_size_MHz": 6.63, "highest_NQR_line_MHz": 3.31}, "Cd": {"Vzz_1e21_V_per_m2": 0.0}}}, "structure": {"cell": {"a": 6.953}, "sites": [["Dy", "4a", 0, 0, 0], ["Ni", "16e", 0.6239, 0.6239, 0.6239], ["Cd", "4c", 0.25, 0.25, 0.25]], "relaxed_in": "r²SCAN", "starting_structure": "a calculated one from the Materials Project"}, "ground_state": {"method": "r²SCAN", "program": "our DFT code", "energy_above_hull_meV_per_atom": 0, "magnetic_order_without_4f_moments": "ferromagnetic", "kind_of_order_is_decided_in_this_method": false}, "notes_on_the_results": {"notes": ["Among the atoms of Ni, Vzz lies along 4 different directions.", "By Löwdin's projections, Ni's d orbitals hold 8.90 electrons, and dxy + dx²−y² − (dxz + dyz)/2 − dz² is +0.14, with z along the axis of Vzz. These counts move charge from anions to cations, so they compare only between sites with like neighbours, and to about 0.03 electron. A positive imbalance makes Vzz more positive, but uneven p orbitals, which aren't counted, often outweigh it.", "The remaining notes are on the crystal's structure and ground state.", "The magnetic order is undecided, since the lowest states are too close to rank with confidence. DFT often gives a metal weak moments, outside its 4f shells, that the real one lacks, so this one's may not be real."]}, "run_times": {"this_property": ["Our DFT code, r²SCAN single point with electric field gradients (6 atoms, 17×17×17 k-mesh, spin-polarised): 44 s on 16 vCPUs (AMD EPYC).", "Our DFT code, r²SCAN single point with electric field gradients (6 atoms, 13×13×13 k-mesh, spin-polarised): 97 s on 4 vCPUs (AMD EPYC).", "Our DFT code, r²SCAN single point (6 atoms, 1,024 k-points, spin-polarised): 60 s on 4 vCPUs (AMD EPYC).", "Together these used 22 vCPU-minutes."]}}